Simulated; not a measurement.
{"formula": "Sr7Ca3", "space_group": "C2/m", "property": "Bader charges", "method": {"name": "r²SCAN, with Bader's analysis of the density", "program": "our DFT code", "known_error": "In our tests on over 100 crystals, our DFT code's and VASP's mean charges of an element differed by 0.01 e in the median, and by about 0.3 e at most, in perchlorates, where our DFT code's match a calculation with all the electrons."}, "notes": ["Sites are numbered by element in the order of the structure's list, and are given only where an element's atoms differ by 0.05 e or more.", "A Bader charge is not an oxidation state: in a salt it's usually smaller, and in an alloy it also counts how the atoms share the space.", "Our own script averages the atoms' charges, and gives any maximum of the density on a bond between two like atoms of a non-metal or metalloid to those atoms."], "caution": "Some of these results are doubtful; see the notes after them.", "values": {"mean_charges_e": null}, "structure": {"cell": {"a": 23.766, "b": 4.781, "c": 9.297, "beta": 101.28}, "sites": [["Sr", "2a", 0, 0, 0], ["Sr", "4i", 0.2032, 0, 0.6103], ["Sr", "4i", 0.4001, 0, 0.2007], ["Sr", "4i", 0.3983, 0, 0.6987], ["Ca", "2c", 0, 0, 0.5], ["Ca", "4i", 0.2015, 0, 0.0916]], "relaxed_in": "r²SCAN", "starting_structure": "a calculated one from the Alexandria database"}, "ground_state": {"method": "r²SCAN", "program": "our DFT code", "energy_above_hull_meV_per_atom": 10, "magnetic_order": "none"}, "notes_on_the_results": {"notes": ["A run for this analysis departs from the ground state's: the energy differs by over 25 meV per atom. So one of the two isn't converged, or they are in different states. For that reason its figures, which follow, don't count as the crystal's values.", "Bader charges, in e, as each element's mean: Sr +0.49 and Ca −1.15.", "Where an element's atoms differ, their charges by site are: Sr1 +0.06, Sr2 +0.36, Sr3 +0.66, Sr4 +0.67, Ca1 −1.37 and Ca2 −1.03.", "The atoms' regions have mean volumes, in Å³, of: Sr 42.6 and Ca 73.2.", "The remaining notes are on the crystal's structure and ground state.", "The crystal's relaxation moved far from the starting structure.", "No moments are counted, by the atomic spheres and the net moment, but the run that gives the ground state's energy is spin-polarised, which the real crystal may not be. Its spin density's absolute value adds up to 0.44 μB per atom. Other results here may be for a state without spin."]}, "run_times": {"this_property": ["Our DFT code, r²SCAN single point with Bader charges (10 atoms, 196 k-points, spin-polarised): 3.7 min on 16 vCPUs (AMD EPYC)."]}}